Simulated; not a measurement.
{"molecule": "WF3Cl2", "what": "How dichlorotrifluorotungsten ionises, takes up an electron and breaks into ions, in the gas", "formula": "Cl2F3W", "about": "Each species is calculated as one molecule in vacuum, in its lowest form found. Molecules are chosen to fill series, and some have never been made.", "series": ["The ions of MF3Cl2, in the gas", "The ions of WFₙCl2, in the gas", "The ions of WF₅₋ₙClₙ, in the gas", "The ions of WF3Clₙ, in the gas", "Ions by the loss of F from MF3Cl2, in the gas", "Ions by the loss of F from WFₙCl2, in the gas", "Ions by the loss of F from WF₅₋ₙClₙ, in the gas", "Ions by the loss of F from WF3Clₙ, in the gas", "Ions by the loss of Cl from MF3Cl2, in the gas", "Ions by the loss of Cl from WFₙCl2, in the gas", "Ions by the loss of Cl from WF₅₋ₙClₙ, in the gas", "Ions by the loss of Cl from WF3Clₙ, in the gas"], "method": {"program": "PySCF 2.15.1, with density fitting. Our own code converges most of its orbitals, by direct minimisation, moves the atoms, and does some of its sums in a faster order.", "structures": "Relaxed in ωB97X-D3(BJ) and def2-TZVP (def2-SVP on C and H past 12 atoms), with core potentials beyond Kr, and with diffuse s and p functions for an anion. Differences of its forces gave the harmonic vibrations. Hirshfeld's charges and spins rest on spherical, spin-restricted Hartree–Fock atoms in their ground configurations, with fractional fillings.", "search": "A neutral's shapes, conformers and spins were searched with the learned potential OrbMol-v2, and then with DFT. Each ion was relaxed in its likely spins, first in def2-SVP, from the neutral's structure, from forms that the potential proposed and, with up to 8 atoms, from stretched and bent ones. It's the lowest form that any start reached, even if its bonds changed. Other isomers weren't searched for, and may lie lower.", "energies": "Differences of single points on those structures, with all electrons and scalar relativity (X2C), in x2c-TZVPPall with diffuse s, p and d functions (on H, x2c-TZVPall with a diffuse s). Each electronic state is the lowest found in ωB97X-D3(BJ), and the other methods start from it. Open shells are unrestricted, and so is a singlet where that was found to lower it. The main method is ωB97M-V, whose VV10 term is added after convergence, and B2GP-PLYP is a double hybrid. Each species has the spin that is lowest in ωB97M-V, unless all three other functionals put another lower. PBE0, and r²SCAN more so, tend to spread a hole or an extra electron too widely, which makes such ions too stable. An anion counts only if it holds its electron, in ωB97M-V and at its own structure, since the energy of one that doesn't depends on the basis.", "CCSD(T)": "On BHandHLYP's determinant of the same state, in x2c-QZVPPall with diffuse s to f functions (on H, x2c-TZVPPall with diffuse s and p). The empty orbitals are cut to the natural ones with fillings over about 10⁻⁴, and MP2 adds the rest. The valence is correlated, with the outer core of groups 1 to 12 and the filled d shell of groups 13 and 14. It isn't extrapolated to a complete basis.", "shared_terms": "Every method's value includes the same spin–orbit shift, from two-component X2C with Boettger's screening, in a split-valence basis, with 30% exact and 70% non-collinear Slater exchange, whose spin part is scaled where a transition metal's spin would otherwise change. In tests that scaling itself lowered a state by up to 0.14 eV (2% of an ionisation energy), and which states had it isn't recorded. The shift can also miss much of a degenerate level's lowering, which matters most in small radicals of heavy metals. Adiabatic values and thresholds are for 0 K, with the same unscaled zero-point energies. Vertical ones have none. An affinity is positive where the anion lies below the neutral.", "neutrals_whose_search_was_refined_in_PBE0-D3(BJ)_in_dft": ["WF3Cl2"]}, "checks_against_measurements": ["On 24 measured vertical ionisation energies of transition metals' compounds (d⁰ and d¹⁰ halides and oxides, metallocenes and two carbonyls), ωB97M-V is off by a mean of 0.22 eV (2.3%), which passes the limit of 5% that was set beforehand, as do its trends. It had no case like this one, so this counts as unchecked.", "On 23 measured adiabatic ionisation energies of transition metals' compounds (small oxides, carbonyls, Cp compounds and three monofluorides), ωB97M-V is off by a mean of 0.22 eV (2.9%), which passes the limit of 5% that was set beforehand, as do its trends. It had no case like this one, so this counts as unchecked.", "On 36 measured adiabatic electron affinities of transition metals' compounds (mostly oxides and carbonyls, with only two halides), ωB97M-V is off by a mean of 0.20 eV (9.8%), which passes the limit of 12% that was set beforehand, as do its trends. It had no case like this one, so this counts as unchecked.", "On 14 measured vertical detachment energies (two thirds of them of metal halides' closed-shell anions), ωB97M-V is off by a mean of 0.13 eV (2.7%), but that is too few to judge. It gave no value for 1 more. Its mean signed error is -2.0%, and its largest is 0.22 eV. Its differences between related molecules are 17% off, and 5 of the 5 that are clearly not zero have the right sign. The other methods' mean errors are PBE0-D3(BJ) 11.1% on 14, r²SCAN-D4 15.0% on 14, B2GP-PLYP-D3(BJ) 5.4% on 14, CCSD(T) 1.2% on 14.", "On 16 measured thresholds of dissociative ionisation (of halomethanes, three hydrides and three carbonyls), ωB97M-V is off by a mean of 0.25 eV (2.1%), which passes the limit of 3% that was set beforehand, as do its trends. It had no case like this one, so this counts as unchecked.", "Vertical affinities and the other thresholds have no check of their own."], "check_of_the_search": "120 of these molecules, of up to 25 atoms, were drawn at random and calculated again from other starts, with twice the search. Of 63 main-group ones, 59 kept their ionisation energies and adiabatic affinity within 0.05 eV (about 0.5% of an ionisation energy), and in 1 a value changed by over 0.2 eV or only one search found the ion. Of 57 with a transition metal, 54 kept their ionisation energies and adiabatic affinity within 0.05 eV (about 0.5% of an ionisation energy), and in none a value changed by over 0.2 eV or only one search found the ion.", "check_in_a_second_code": "Psi4 1.11 repeated ωB97M-V's single points for 56 small molecules drawn at random, from its own first guess and with no search for the electronic state. Of 99 adiabatic ionisation energies and affinities, 88 agree within 0.02 eV (about 0.2% of an ionisation energy, or 1% of an affinity), and 9 differ by over 0.1 eV. In 8 of those Psi4's total energies are the higher, as they would be if it stopped in a higher state. The median difference is 0.3 meV. ", "doubts": ["Some of these results are doubtful; see the notes after them."], "ionisation": {"vertical_ionisation_energy": {"eV": {"ωB97M-V": 9.42, "PBE0-D3(BJ)": 9.18, "r²SCAN-D4": 8.84, "B2GP-PLYP-D3(BJ)": 9.01, "CCSD(T)": 9.17}, "agreement": "They agree on its sign, and span 0.58 eV (6% of ωB97M-V's).", "of_which_eV": {"spin–orbit": 0.06}}, "adiabatic_ionisation_energy": {"eV": {"ωB97M-V": 8.91, "PBE0-D3(BJ)": 8.71, "r²SCAN-D4": 8.45, "B2GP-PLYP-D3(BJ)": 8.64, "CCSD(T)": 8.79}, "agreement": "They agree on its sign, and span 0.46 eV (5% of ωB97M-V's).", "of_which_eV": {"zero-point": 0.03, "spin–orbit": 0.05}}, "the_ion's_relaxation_from_the_neutral's_structure_in_ωB97M-V_eV": -0.52, "the_orbital_that_is_emptied_in_ωB97M-V": {"percent_on": {"W 5d": 60, "Cl 3p": 25, "F 2p": 10, "beyond the free atoms' filled and partly filled shells": 4}, "rms_radius_Å": 1.6, "without_that_electron_it_is_a": "singlet"}}, "attachment": {"vertical_electron_affinity": {"eV": {"ωB97M-V": 2.35, "PBE0-D3(BJ)": 2.21, "r²SCAN-D4": 1.95, "B2GP-PLYP-D3(BJ)": 2.18, "CCSD(T)": 2.29}, "agreement": "They agree on its sign, and span 0.40 eV (17% of ωB97M-V's).", "of_which_eV": {"spin–orbit": 0.04}}, "adiabatic_electron_affinity": {"eV": {"ωB97M-V": 3.09, "PBE0-D3(BJ)": 2.87, "r²SCAN-D4": 2.65, "B2GP-PLYP-D3(BJ)": 2.89, "CCSD(T)": 3.04}, "agreement": "They agree on its sign, and span 0.44 eV (14% of ωB97M-V's).", "of_which_eV": {"zero-point": 0.03, "spin–orbit": -0.02}}, "anion's_vertical_detachment_energy": {"eV": {"ωB97M-V": 3.6, "PBE0-D3(BJ)": 3.38, "r²SCAN-D4": 3.09, "B2GP-PLYP-D3(BJ)": 3.37, "CCSD(T)": 3.5}, "agreement": "They agree on its sign, and span 0.51 eV (14% of ωB97M-V's).", "of_which_eV": {"spin–orbit": -0.1}}, "the_ion's_relaxation_from_the_neutral's_structure_in_ωB97M-V_eV": -0.77, "the_extra_electron's_orbital_in_the_relaxed_anion_in_ωB97M-V": {"percent_on": {"W 5d": 67, "Cl 3p": 18, "F 2p": 10, "beyond the free atoms' filled and partly filled shells": 4}, "rms_radius_Å": 1.6, "without_that_electron_it_is_a": "doublet"}}, "breaking": {"a_threshold_is": "The least energy that an electron has to bring, for two parts at rest in their lowest forms. An ion can appear later than that, since no barrier or rate of breaking is calculated, and attachment happens only at the molecule's resonances, which aren't calculated either. A negative threshold means that the step gives out energy. To break a bond into neutrals or an ion pair, an electron usually has to excite the molecule first, which can take several eV more than the energy given. Only the breaks that are listed were calculated, and another, such as one within a ligand or the loss of H2 or HX, may need less.", "breaks": [{"parts": [{"species": "WF2Cl2", "name": "dichlorodifluorotungsten", "spins": {"WF2Cl2": "triplet", "WF2Cl2⁺": "doublet", "WF2Cl2⁻": "doublet"}, "in_ωB97M-V_eV": {"adiabatic ionisation energy": 8.31, "adiabatic electron affinity": 2.61}}, {"species": "F", "name": "fluorine atom", "spins": {"F": "doublet", "F⁺": "triplet", "F⁻": "singlet"}, "in_ωB97M-V_eV": {"adiabatic ionisation energy": 17.43, "adiabatic electron affinity": 3.34}}], "thresholds": [{"bond dissociation energy at 0 K": "WF3Cl2 → WF2Cl2 + F", "eV": {"ωB97M-V": 4.76, "PBE0-D3(BJ)": 4.73, "r²SCAN-D4": 5.05, "B2GP-PLYP-D3(BJ)": 4.84, "CCSD(T)": 4.8}, "agreement": "They agree on its sign, and span 0.32 eV (7% of ωB97M-V's).", "of_which_eV": {"zero-point": -0.09, "spin–orbit": 0.01}}, {"dissociative ionisation": "e⁻ + WF3Cl2 → WF2Cl2⁺ + F + 2 e⁻", "eV": {"ωB97M-V": 13.06, "PBE0-D3(BJ)": 12.9, "r²SCAN-D4": 13.04, "B2GP-PLYP-D3(BJ)": 12.96, "CCSD(T)": 13.02}, "agreement": "They agree on its sign, and span 0.16 eV (1% of ωB97M-V's).", "of_which_eV": {"zero-point": -0.05, "spin–orbit": 0.01}, "dissociation_energy_of_WF3Cl2⁺_into_these_in_ωB97M-V_eV": 4.15}, {"dissociative ionisation": "e⁻ + WF3Cl2 → WF2Cl2 + F⁺ + 2 e⁻", "eV": {"ωB97M-V": 22.19, "PBE0-D3(BJ)": 22.16, "r²SCAN-D4": 22.57, "B2GP-PLYP-D3(BJ)": 22.21, "CCSD(T)": 22.12}, "agreement": "They agree on its sign, and span 0.45 eV (2% of ωB97M-V's).", "of_which_eV": {"zero-point": -0.09, "spin–orbit": 0.01}, "dissociation_energy_of_WF3Cl2⁺_into_these_in_ωB97M-V_eV": 13.27}, {"dissociative attachment": "e⁻ + WF3Cl2 → WF2Cl2⁻ + F", "eV": {"ωB97M-V": 2.14, "PBE0-D3(BJ)": 2.38, "r²SCAN-D4": 2.72, "B2GP-PLYP-D3(BJ)": 2.31, "CCSD(T)": 2.13}, "agreement": "They agree on its sign, and span 0.59 eV (28% of ωB97M-V's).", "of_which_eV": {"zero-point": -0.09, "spin–orbit": -0.05}, "dissociation_energy_of_WF3Cl2⁻_into_these_in_ωB97M-V_eV": 5.23}, {"dissociative attachment": "e⁻ + WF3Cl2 → WF2Cl2 + F⁻", "eV": {"ωB97M-V": 1.42, "PBE0-D3(BJ)": 1.51, "r²SCAN-D4": 1.76, "B2GP-PLYP-D3(BJ)": 1.49, "CCSD(T)": 1.45}, "agreement": "They agree on its sign, and span 0.34 eV (24% of ωB97M-V's).", "of_which_eV": {"zero-point": -0.09, "spin–orbit": 0.01}, "dissociation_energy_of_WF3Cl2⁻_into_these_in_ωB97M-V_eV": 4.51}, {"ion pair": "e⁻ + WF3Cl2 → WF2Cl2⁺ + F⁻ + e⁻", "eV": {"ωB97M-V": 9.73, "PBE0-D3(BJ)": 9.68, "r²SCAN-D4": 9.75, "B2GP-PLYP-D3(BJ)": 9.6, "CCSD(T)": 9.68}, "agreement": "They agree on its sign, and span 0.15 eV (2% of ωB97M-V's).", "of_which_eV": {"zero-point": -0.05, "spin–orbit": 0.01}}]}, {"parts": [{"species": "WF3Cl", "name": "chlorotrifluorotungsten", "spins": {"WF3Cl": "singlet", "WF3Cl⁺": "doublet", "WF3Cl⁻": "doublet"}, "in_ωB97M-V_eV": {"adiabatic ionisation energy": 8.63, "adiabatic electron affinity": 2.38}}, {"species": "Cl", "name": "chlorine atom", "spins": {"Cl": "doublet", "Cl⁺": "triplet", "Cl⁻": "singlet"}, "in_ωB97M-V_eV": {"adiabatic ionisation energy": 12.99, "adiabatic electron affinity": 3.59}}], "thresholds": [{"bond dissociation energy at 0 K": "WF3Cl2 → WF3Cl + Cl", "eV": {"ωB97M-V": 3.31, "PBE0-D3(BJ)": 3.54, "r²SCAN-D4": 3.61, "B2GP-PLYP-D3(BJ)": 3.42, "CCSD(T)": 3.28}, "agreement": "They agree on its sign, and span 0.33 eV (10% of ωB97M-V's).", "of_which_eV": {"zero-point": -0.05, "spin–orbit": -0.15}}, {"dissociative ionisation": "e⁻ + WF3Cl2 → WF3Cl⁺ + Cl + 2 e⁻", "eV": {"ωB97M-V": 11.94, "PBE0-D3(BJ)": 11.9, "r²SCAN-D4": 11.92, "B2GP-PLYP-D3(BJ)": 11.92, "CCSD(T)": 11.92}, "agreement": "They agree on its sign, and span 0.04 eV (0% of ωB97M-V's).", "of_which_eV": {"zero-point": -0.03, "spin–orbit": -0.04}, "dissociation_energy_of_WF3Cl2⁺_into_these_in_ωB97M-V_eV": 3.03}, {"dissociative ionisation": "e⁻ + WF3Cl2 → WF3Cl + Cl⁺ + 2 e⁻", "eV": {"ωB97M-V": 16.29, "PBE0-D3(BJ)": 16.51, "r²SCAN-D4": 16.63, "B2GP-PLYP-D3(BJ)": 16.31, "CCSD(T)": 16.18}, "agreement": "They agree on its sign, and span 0.45 eV (3% of ωB97M-V's).", "of_which_eV": {"zero-point": -0.05, "spin–orbit": -0.12}, "dissociation_energy_of_WF3Cl2⁺_into_these_in_ωB97M-V_eV": 7.38}, {"dissociative attachment": "e⁻ + WF3Cl2 → WF3Cl⁻ + Cl", "eV": {"ωB97M-V": 0.93, "PBE0-D3(BJ)": 1.26, "r²SCAN-D4": 1.48, "B2GP-PLYP-D3(BJ)": 1.1, "CCSD(T)": 0.88}, "agreement": "They agree on its sign, and span 0.60 eV (65% of ωB97M-V's).", "of_which_eV": {"zero-point": -0.08, "spin–orbit": -0.1}, "dissociation_energy_of_WF3Cl2⁻_into_these_in_ωB97M-V_eV": 4.02}, {"dissociative attachment": "e⁻ + WF3Cl2 → WF3Cl + Cl⁻", "eV": {"ωB97M-V": -0.28, "PBE0-D3(BJ)": 0.02, "r²SCAN-D4": 0.04, "B2GP-PLYP-D3(BJ)": -0.09, "CCSD(T)": -0.25}, "agreement": "They leave its sign open, as one is within 0.05 eV of zero, and span 0.32 eV (114% of ωB97M-V's).", "of_which_eV": {"zero-point": -0.05, "spin–orbit": -0.11}, "dissociation_energy_of_WF3Cl2⁻_into_these_in_ωB97M-V_eV": 2.81}, {"ion pair": "e⁻ + WF3Cl2 → WF3Cl⁺ + Cl⁻ + e⁻", "eV": {"ωB97M-V": 8.35, "PBE0-D3(BJ)": 8.38, "r²SCAN-D4": 8.35, "B2GP-PLYP-D3(BJ)": 8.41, "CCSD(T)": 8.39}, "agreement": "They agree on its sign, and span 0.06 eV (1% of ωB97M-V's).", "of_which_eV": {"zero-point": -0.03, "spin–orbit": 0.0}}]}], "notes": ["In ωB97M-V the lowest dissociative ionisation here is e⁻ + WF3Cl2 → WF3Cl⁺ + Cl + 2 e⁻, at 11.94 eV. It's the lowest in the other methods too.", "In ωB97M-V the lowest dissociative attachment here is e⁻ + WF3Cl2 → WF3Cl + Cl⁻, at -0.28 eV. It's the lowest in the other methods too."]}, "structures": [{"species": "WF3Cl2", "spin": "doublet", "⟨S²⟩_in_ωB97M-V": 0.75, "in_ωB97X-D3(BJ)": {"parts": [{"part": "W", "count": 1, "Hirshfeld_charge_e": 0.77, "Hirshfeld_spin": 0.74}, {"part": "F", "count": 1, "distances_Å": {"W–F": 1.891}, "Hirshfeld_charge_e": -0.23, "Hirshfeld_spin": 0.08}, {"part": "F", "count": 2, "distances_Å": {"W–F": 1.82}, "Hirshfeld_charge_e": -0.15, "Hirshfeld_spin": 0.01}, {"part": "Cl", "count": 1, "distances_Å": {"W–Cl": 2.293}, "Hirshfeld_charge_e": -0.18, "Hirshfeld_spin": 0.09}, {"part": "Cl", "count": 1, "distances_Å": {"W–Cl": 2.225}, "Hirshfeld_charge_e": -0.06, "Hirshfeld_spin": 0.08}], "angles_degrees": {"Cl–W–Cl": [93], "Cl–W–F": [91, 112, 113, 175], "F–W–F": [88, 135]}, "zero_point_energy_eV": 0.261, "harmonic_wavenumbers_cm⁻¹": "105 121 152 160 209 262 268 392 447 646 717 737", "atoms_Å": "W 0.000 0.000 0.000; F -0.311 -0.117 -1.862; F 1.762 -0.290 -0.351; F -1.081 1.465 0.013; Cl 0.471 0.303 2.224; Cl -1.115 -1.892 0.358"}}, {"species": "WF3Cl2⁺", "spin": "singlet", "spins_relaxed": ["singlet", "triplet"], "starts_relaxed": {"by the learned potential": 23, "by DFT": 10}, "in_ωB97X-D3(BJ)": {"parts": [{"part": "W", "count": 1, "Hirshfeld_charge_e": 0.98}, {"part": "F", "count": 1, "distances_Å": {"W–F": 1.799}, "Hirshfeld_charge_e": -0.08}, {"part": "F", "count": 2, "distances_Å": {"W–F": 1.816}, "Hirshfeld_charge_e": -0.11}, {"part": "Cl", "count": 2, "distances_Å": {"W–Cl": 2.166}, "Hirshfeld_charge_e": 0.15}], "angles_degrees": {"Cl–W–Cl": [113], "Cl–W–F": [92, 93, 123], "F–W–F": [86, 171]}, "zero_point_energy_eV": 0.291, "harmonic_wavenumbers_cm⁻¹": "83 114 197 211 214 249 347 487 503 732 760 794", "atoms_Å": "W 0.000 0.000 0.000; F 0.241 0.662 -1.655; F 1.469 -1.012 -0.342; F -1.425 1.122 0.091; Cl 0.898 0.860 1.774; Cl -1.222 -1.741 0.409"}}, {"species": "WF3Cl2⁻", "spin": "triplet", "⟨S²⟩_in_ωB97M-V": 2.01, "spins_relaxed": ["singlet", "triplet"], "electronic_energies_of_other_low_spins_over_this_one_eV": {"singlet": {"ωB97M-V": 0.36, "PBE0-D3(BJ)": 0.37, "r²SCAN-D4": 0.36, "B2GP-PLYP-D3(BJ)": 0.38, "note": "This is a mixture of spins (⟨S²⟩ is 1.00 in ωB97M-V), so the pure singlet's gap may differ much. It's probably about twice as large."}}, "starts_relaxed": {"by the learned potential": 38, "by DFT": 20}, "in_ωB97X-D3(BJ)": {"parts": [{"part": "W", "count": 1, "Hirshfeld_charge_e": 0.52, "Hirshfeld_spin": 1.61}, {"part": "F", "count": 3, "distances_Å": {"W–F": 1.885}, "Hirshfeld_charge_e": -0.25, "Hirshfeld_spin": 0.06}, {"part": "Cl", "count": 2, "distances_Å": {"W–Cl": 2.402}, "Hirshfeld_charge_e": -0.38, "Hirshfeld_spin": 0.1}], "angles_degrees": {"Cl–W–Cl": [180], "Cl–W–F": [90], "F–W–F": [120]}, "zero_point_energy_eV": 0.229, "harmonic_wavenumbers_cm⁻¹": "100 102 168 169 170 171 233 314 318 648 648 658", "atoms_Å": "W 0.000 0.000 0.000; F 0.727 0.999 1.424; F -0.463 0.861 -1.612; F -0.266 -1.857 0.189; Cl -2.211 0.396 0.852; Cl 2.209 -0.401 -0.855"}}], "notes_on_the_results": {"doubts": ["The triplet of WF3Cl lies too close to its singlet to be sure of its spin."]}, "run_times": ["ωB97X-D3(BJ) relaxations of a neutral species, with its vibrations, and its single points in four functionals and with spin–orbit coupling, and its ions at that structure, its Hartree–Fock orbitals and its dipole in small fields, in PySCF, 3 runs (5 to 6 atoms): 916 to 1,206 s each on 8 vCPUs (AMD EPYC, Intel Xeon).", "CCSD(T) in a quadruple-zeta basis, in PySCF, 6 runs (6 atoms): 347 to 2,457 s each on 32 vCPUs (AMD EPYC, Intel Xeon).", "search over the ions' shapes, conformers and spins, with the learned potential OrbMol-v2, 3 runs (5 to 6 atoms): 27 to 31 s each on 4 vCPUs (AMD EPYC, Intel Xeon).", "ωB97X-D3(BJ) relaxations of a cation, with its vibrations, and its single points in four functionals and with spin–orbit coupling, in PySCF, 3 runs (5 to 6 atoms): 357 to 801 s each on 8 vCPUs (AMD EPYC).", "ωB97X-D3(BJ) relaxations of an anion, with its vibrations, and its single points in four functionals and with spin–orbit coupling, in PySCF, 3 runs (5 to 6 atoms): 1,426 to 2,116 s each on 8 vCPUs (AMD EPYC).", "search over shapes, conformers and spins, with the learned potential OrbMol-v2, 2 runs (5 atoms): 18 s each on 4 vCPUs (AMD EPYC).", "CCSD(T) in a quadruple-zeta basis, in PySCF, 12 runs (5 atoms): 247 to 2,002 s each on 16 vCPUs (AMD EPYC, Intel Xeon).", "ωB97X-D3(BJ) relaxations of a neutral species, with its vibrations, and its single points in four functionals and with spin–orbit coupling, and its ions at that structure, its Hartree–Fock orbitals and its dipole in small fields, in PySCF, 2 runs (1 atoms): 14 to 20 s each on 4 vCPUs (AMD EPYC).", "CCSD(T) in a quadruple-zeta basis, in PySCF, 6 runs (1 atoms): 6 to 10 s each on 4 vCPUs (AMD EPYC).", "ωB97X-D3(BJ) relaxations of a cation, with its vibrations, and its single points in four functionals and with spin–orbit coupling, in PySCF, 2 runs (1 atoms): 10 to 14 s each on 4 vCPUs (AMD EPYC).", "ωB97X-D3(BJ) relaxations of an anion, with its vibrations, and its single points in four functionals and with spin–orbit coupling, in PySCF, 2 runs (1 atoms): 13 s each on 4 vCPUs (AMD EPYC)."]}